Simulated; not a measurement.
{"formula": "KCuO2", "space_group": "Cmcm", "property": "Seebeck coefficient against doping and temperature", "of": {"carriers": "holes"}, "method": {"name": "Boltzmann equation at a constant relaxation time, on r²SCAN's bands with spin–orbit coupling", "program": "The DFT code and BoltzTraP2 26.3.1", "known_error": "In our only tests with gaps over 1 eV in r²SCAN, on three oxides and TiCoSb, whose gaps reach 2.2 eV, it fell short of all 14 measured coefficients, typically by a third."}, "notes": ["BoltzTraP2 interpolated the bands from 271 k-points that symmetry leaves distinct, and misses further points near the edges by about 1 meV.", "Each mass is that of one parabolic band with as many holes and the same conductivity or Seebeck coefficient. Those are of the holes alone, and count the undoped crystal's own among them.", "While one sign of carrier conducts, the coefficient depends on how the relaxation time changes with energy, and not on its length. The second set of values has scattering in proportion to the density of states, which in doped crystals missed measurements by more, nearly always falling short, and sometimes had the wrong sign.", "Doping only moves the Fermi level in the static crystal's bands, which is crude at 10²¹ per cm³. Phonon drag and polarons are left out, and whether the crystal can be so doped or so heated isn't calculated.", "The remaining notes are on the crystal's structure and ground state.", "In our tests on oxides and fluorides of Cu or Ag that is beyond divalent, the gap in r²SCAN was typically 45 to 65% narrower than HSE06's, which may itself be too wide."], "caution": "Some of these results are doubtful; see the notes after them.", "structure": {"cell": {"a": 4.419, "b": 11.592, "c": 5.393}, "sites": [["K", "4c", 0, 0.1981, 0.25], ["Cu", "4c", 0, 0.4977, 0.25], ["O", "8f", 0, 0.3949, -0.0044]], "relaxed_in": "r²SCAN", "starting_structure": "a measured one from the Crystallography Open Database"}, "values": {"net_doping_per_cm3": [1e+18, 1e+19, 1e+20, 1e+21], "seebeck_coefficient_microvolt_per_K": {"300 K": [744, 545, 348, 159], "600 K": [817, 618, 420, 225], "900 K": [372, 650, 461, 264]}, "seebeck_coefficient_with_scattering_by_density_of_states_microvolt_per_K": {"300 K": [690, 492, 298, 127], "600 K": [785, 587, 390, 200], "900 K": [168, 629, 447, 254]}, "seebeck_coefficient_by_axis_microvolt_per_K": {"a": {"300 K": [772, 574, 380, 214], "600 K": [864, 665, 467, 268], "900 K": [362, 663, 475, 273]}, "b": {"300 K": [688, 490, 292, 97], "600 K": [742, 543, 345, 144], "900 K": [87, 556, 374, 173]}, "c": {"300 K": [749, 551, 354, 163], "600 K": [820, 622, 424, 228], "900 K": [387, 653, 464, 267]}}, "conductivity_over_relaxation_time_1e18_per_ohm_m_s": {"300 K": [0.009, 0.09, 0.89, 8.5], "600 K": [0.0076, 0.076, 0.75, 7.3], "900 K": [0.011, 0.068, 0.67, 6.5]}, "conductivity_over_relaxation_time_by_axis_1e18_per_ohm_m_s": {"a": {"300 K": [0.00053, 0.0053, 0.052, 0.53], "600 K": [0.00066, 0.0066, 0.066, 0.69], "900 K": [0.0012, 0.0068, 0.067, 0.68]}, "b": {"300 K": [0.0026, 0.026, 0.25, 1.8], "600 K": [0.0013, 0.013, 0.13, 1.0], "900 K": [0.0016, 0.008, 0.078, 0.66]}, "c": {"300 K": [0.024, 0.24, 2.4, 23], "600 K": [0.021, 0.21, 2.1, 20], "900 K": [0.031, 0.19, 1.9, 18]}}, "undoped_seebeck_coefficient_microvolt_per_K": {"600 K": -389, "900 K": -259}, "undoped_seebeck_coefficient_with_scattering_by_density_of_states_microvolt_per_K": {"600 K": -694, "900 K": -426}, "undoped_seebeck_coefficient_by_axis_microvolt_per_K": {"a": {"600 K": -629, "900 K": -250}, "b": {"600 K": -653, "900 K": -459}, "c": {"600 K": -350, "900 K": -246}}, "undoped_conductivity_over_relaxation_time_1e18_per_ohm_m_s": {"600 K": 0.0001, "900 K": 0.01}, "undoped_conductivity_over_relaxation_time_by_axis_1e18_per_ohm_m_s": {"a": {"600 K": 1.4e-05, "900 K": 0.0011}, "b": {"600 K": 2.7e-05, "900 K": 0.002}, "c": {"600 K": 0.00026, "900 K": 0.028}}, "undoped_carriers_of_each_sign_per_cm3": {"600 K": 4600000000000000.0, "900 K": 5.3e+17}, "fermi_level_below_the_valence_band_top_eV": {"300 K": [-0.16, -0.1, -0.04, 0.03], "600 K": [-0.38, -0.26, -0.14, -0.01], "900 K": [-0.59, -0.43, -0.25, -0.06]}, "conductivity_mass_in_electron_masses": {"300 K": [3.1, 3.1, 3.2, 3.3], "600 K": [3.7, 3.7, 3.7, 3.9], "900 K": [4.2, 4.2, 4.2, 4.3]}, "seebeck_mass_in_electron_masses": {"300 K": [6.9, 6.9, 6.9, 6.7], "600 K": [6.1, 6.1, 6.1, 5.9], "900 K": [5.6, 5.6, 5.6, 5.5]}, "highest_power_factor_over_relaxation_time_1e10_W_per_m_K2_s": {"300 K": 21, "600 K": 37, "900 K": 46}, "doping_at_that_power_factor_per_cm3": {"300 K": 9e+20, "600 K": 1e+21, "900 K": 1e+21}, "seebeck_coefficient_at_that_power_factor_microvolt_per_K": {"300 K": 165, "600 K": 225, "900 K": 264}, "gap_of_these_bands_eV": 1.27}, "ground_state": {"method": "r²SCAN", "program": "dft", "energy_above_hull_meV_per_atom": 0, "magnetic_order": "none"}, "notes_on_the_results": {"notes": ["The undoped crystal's own electrons and holes change the coefficient by 10 μV/K or more up to 10¹⁸ per cm³ at 900 K, and the second set's often at heavier doping and lower temperature too. Those values hang on the gap, and on giving electrons and holes the same relaxation time. r²SCAN usually makes a gap too narrow. HSE06 gives these bands a gap of 2.97 eV.", "The bands have a gap of 1.27 eV, against a gap of 1.27 eV without spin–orbit coupling.", "Within 0.3 eV of their top, the valence bands have maxima at Γ (one valley) and at Γ (one valley, 0.08 eV lower).", "The undoped values hang on the gap, and the coefficient above all on the assumption that electrons and holes have the same relaxation time. At 600 K they hold only for a perfect crystal, since a real one's defects can outnumber so few carriers. At 600 K the coefficient can be tens of μV/K off, since the sums count no state over 18 kT from the Fermi level. At 300 K the gap is too wide for the sums to give them.", "The values without an axis are for grains of all orientations side by side. It can conduct under 5% as well along a and along b as it does at best, so the coefficient there is of little use, and a few carriers of the other sign can set it.", "The highest power factor is sought among the dopings of 10¹⁷ to 10²¹ per cm³ that give the coefficient the carriers' own sign, and leave the Fermi level within 0.5 eV of the gap. At 600 and 900 K it is still rising at one of those limits.", "The remaining notes are on the crystal's structure and ground state.", "Learned potentials relaxed some other structures of this formula and put them higher, and DFT didn't calculate them, so one may still be lower."]}, "run_times": {"this_property": ["r²SCAN+SOC single point with band energies, 3 runs (8 atoms, 72 k-points): from 9 s (bands at 44 k-points) to 23 s (bands at 197 k-points) on 16 vCPUs (AMD EPYC), summing to 44 s.", "BoltzTraP2, band interpolation and Boltzmann transport (8 atoms, 6 bands, 271 irreducible k-points): 5 s on 4 vCPUs (Intel Xeon).", "BoltzTraP2, band interpolation and search for valleys (8 atoms, 6 bands, 271 irreducible k-points): 3 s on 4 vCPUs (Intel Xeon).", "Together these used 12 vCPU-minutes."]}}